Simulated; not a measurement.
{"subject": "Segregation of Ru to the coincidence interface of Cu(111) with Ti-terminated TiN(111)", "series": ["Guests at the coincidence interface of Cu(111) with Ti-terminated TiN(111), in which the guest changes", "Ru at the interfaces of Cu (fcc), in which the other material or the faces that meet changes"], "method": "Plane-wave PAW r²SCAN, at a cutoff of 510 eV, with no spin–orbit coupling, zero-point energy or entropy. The periodic cell has 147 sites and one guest for every 0.66 nm² of the interface, 8.8 Å from its images. Its size is fixed, and its second interface, whose atoms are held, is 14.7 Å away across the Cu. The learned potential PET-MAD proposed forms at the interface from 19 starts. r²SCAN relaxed 6 of those forms, mostly the likeliest to be lowest. The perfect crystal, in a cell of 108 sites, was searched likewise. The starts had the guest both on sites and in holes, and an atom that it replaces goes to the perfect crystal. A guest beside a vacancy wasn't tried, and a large one may lie lower there. Nor was it tried on the sites of the TiN or inside that, where it may lie lower. Relaxations ran to 0.015 eV/Å, looser than the program's default, on 6 k-points with a Gaussian smearing of 0.25 eV. Each energy is a single point on 35 k-points, at a smearing of 0.15 eV, with a search for lower electronic states, extrapolated to no smearing. In those the program solves a few k-points and interpolates to the rest, which isn't its default, and the search's trials take a coarser mesh. The other cells' meshes are about as dense. The other methods are such single points on r²SCAN's lowest structures, scaled to their own volume of Cu: PBEsol (480 eV, lengths × 0.9964) and RPBE (480 eV, lengths × 1.0269). Neighbours are an element's atoms up to 1.25 times as far as its nearest. A Bader charge is left out where the program warned that the basins are ill-defined. A segregation energy is a form's energy less that of the guest's lowest form in the perfect crystal, so a negative one means that the interface binds it. Whether the guest would dissolve or precipitate isn't tested.", "known_errors": "In our tests on 6 cases at interfaces, twice the area moved the lowest segregation energy by 0.04 eV on average (8% of the mean size, and at most 0.11 eV), and the change in the work of separation by 0.07 eV on average (8% of the mean size, and at most 0.18 eV). Harder searches on other potentials found a form over 0.05 eV lower, in the bulk or at the interface, in none of 20 random cases, and on the faces in 4 of 20. None of those tests had a compound wire or SiO2. ", "lab_check": "Too few measurements could be compared to pass or fail our segregation energies at interfaces. Against the only one, a loosely measured enthalpy at Al's interface with Al₂O₃, r²SCAN bound the guest too weakly, by 57% of the measured size.", "clean_interface": {"method": "r²SCAN", "surface_cells_of_wire_and_partner": [4, 3], "angle_between_their_shortest_lattice_vectors_deg": 30.0, "wire_strain_percent": 0, "partner_principal_strains_percent": [-2.4, -2.4], "wire_thickness_A": 14.7, "partner_thickness_A": 9.6, "wire_atoms_in_a_full_layer": 12, "wire_atoms_added_at_the_interface": 0, "wires_outer_layers": [{"atoms": 12, "spacing_from_the_partners_first_layer_A": 2.27}], "pairs_across_the_interface": {"Cu-N": {"shortest_A": 3.52}, "Cu-Ti": {"shortest_A": 2.5, "within_3.5_A": {"pairs_per_nm2": 54.2, "mean_A": 2.87}}}, "work_of_separation_J_m2": 3.65, "work_of_parting_one_layer_within_the_wire_J_m2": 3.0, "found_by": "learned potentials' searches over translations and the number of the wire's atoms, with the lowest forms relaxed in r²SCAN. The orientation and termination were chosen, and the interface was kept sharp."}, "in_the_perfect_crystal": [{"form": "in place of Cu", "r²SCAN": {"site_without_the_guest": {"neighbours": "12 Cu at a mean 2.53 Å", "Voronoi_volume_A3": 11.4}, "guest_to_neighbours_A": {"Cu": [2.55, 2.55, 2.56, 2.56, 2.56, 2.56, 2.56, 2.56, 2.56, 2.56, 2.56, 2.56]}, "guest_Voronoi_volume_A3": 11.8, "largest_move_of_the_host_A": 0.03, "guest_Bader_charge_e": -0.25, "guest_Hirshfeld_moment_muB": 0.0}, "PBEsol": {"guest_Hirshfeld_moment_muB": 0.0}, "RPBE": {"guest_Hirshfeld_moment_muB": 0.0}}], "at_the_interface": [{"form": "in place of Cu, 1.2 Å from the plane (the roomiest site)", "such_places_per_nm2": 13.55, "r²SCAN": {"site_without_the_guest": {"neighbours": "9 Cu at a mean 2.54 Å and 2 Ti at a mean 2.81 Å", "Voronoi_volume_A3": 12.5}, "guest_to_neighbours_A": {"Ti": [2.3], "Cu": [2.48, 2.57, 2.59, 2.6, 2.61, 2.63, 2.65, 2.67, 2.71]}, "guest_Voronoi_volume_A3": 12.8, "largest_move_of_the_host_A": 0.11, "guest_Bader_charge_e": -0.71, "guest_Hirshfeld_moment_muB": 0.0, "segregation_energy_eV": -1.01}, "PBEsol": {"guest_Hirshfeld_moment_muB": 0.0}, "RPBE": {"guest_Hirshfeld_moment_muB": 0.0}}, {"form": "in place of Cu, 1.1 Å from the plane", "such_places_per_nm2": 4.52, "r²SCAN": {"site_without_the_guest": {"neighbours": "9 Cu at a mean 2.55 Å and 3 Ti at a mean 2.75 Å", "Voronoi_volume_A3": 12.3}, "guest_to_neighbours_A": {"Cu": [2.51, 2.51, 2.51, 2.67, 2.67, 2.67, 2.77, 2.77, 2.77], "Ti": [2.55, 2.55, 2.56]}, "guest_Voronoi_volume_A3": 12.6, "largest_move_of_the_host_A": 0.1, "guest_Bader_charge_e": -0.94, "guest_Hirshfeld_moment_muB": 0.0, "segregation_energy_eV": -0.84}}, {"form": "in place of Cu, 3.2 Å from the plane (the tightest site)", "such_places_per_nm2": 4.52, "r²SCAN": {"site_without_the_guest": {"neighbours": "12 Cu at a mean 2.53 Å", "Voronoi_volume_A3": 11.4}, "guest_to_neighbours_A": {"Cu": [2.53, 2.53, 2.53, 2.55, 2.55, 2.55, 2.56, 2.57, 2.57, 2.57, 2.57, 2.57]}, "guest_Voronoi_volume_A3": 11.8, "largest_move_of_the_host_A": 0.05, "guest_Bader_charge_e": -0.25, "guest_Hirshfeld_moment_muB": 0.0, "segregation_energy_eV": -0.09}}, {"form": "in place of Cu, 3.2 Å from the plane", "such_places_per_nm2": 13.55, "r²SCAN": {"site_without_the_guest": {"neighbours": "12 Cu at a mean 2.54 Å", "Voronoi_volume_A3": 11.5}, "guest_to_neighbours_A": {"Cu": [2.54, 2.54, 2.54, 2.54, 2.55, 2.56, 2.56, 2.56, 2.56, 2.57, 2.6, 2.61]}, "guest_Voronoi_volume_A3": 11.9, "largest_move_of_the_host_A": 0.12, "guest_Bader_charge_e": -0.25, "guest_Hirshfeld_moment_muB": 0.0, "segregation_energy_eV": 0.04}}, {"form": "near a site of Cu, whose atom it has pushed into a hole, 0.9 Å from the plane", "such_places_per_nm2": 13.55, "r²SCAN": {"site_without_the_guest": {"neighbours": "9 Cu at a mean 2.54 Å and 2 Ti at a mean 2.81 Å", "Voronoi_volume_A3": 12.5}, "guest_off_that_site_A": 0.94, "guest_to_neighbours_A": {"Cu": [2.4, 2.42, 2.44, 2.48, 2.58, 2.58, 2.69, 2.89], "Ti": [2.41, 2.54]}, "guest_Voronoi_volume_A3": 12.4, "largest_move_of_the_host_but_for_the_pushed_atom_A": 0.93, "guest_Hirshfeld_moment_muB": 0.0, "segregation_energy_eV": 0.51}}, {"form": "on a site of Cu, whose atom it has pushed into a hole, 1.2 Å from the plane", "such_places_per_nm2": 13.55, "r²SCAN": {"site_without_the_guest": {"neighbours": "9 Cu at a mean 2.54 Å and 2 Ti at a mean 2.81 Å", "Voronoi_volume_A3": 12.5}, "guest_off_that_site_A": 0.32, "guest_to_neighbours_A": {"Ti": [2.31], "Cu": [2.4, 2.46, 2.47, 2.48, 2.5, 2.52, 2.62, 2.76, 2.78]}, "guest_Voronoi_volume_A3": 12.3, "largest_move_of_the_host_but_for_the_pushed_atom_A": 0.97, "guest_Bader_charge_e": -0.68, "guest_Hirshfeld_moment_muB": 0.0, "segregation_energy_eV": 0.57}}], "lowest_form": {"segregation_energy_eV": {"r²SCAN": -1.01, "PBEsol": -0.92, "RPBE": -0.9}, "agreement": "The methods agree on the sign. In r²SCAN, PBEsol and RPBE the interface binds the guest. They span 0.11 eV, or 11% of the largest."}, "cohesion": {"method": "The cell is parted between its two materials by 13 Å of vacuum, with a dipole correction, and relaxed. The change in the work of separation is the guest's energy on the faces less that in its lowest form at the interface (Rice and Wang's measure), so a positive one strengthens it and a negative one embrittles it. This is ideal brittle parting, with no plasticity, and it matters only as far as the guest gathers there. r²SCAN relaxed 4 of the potential's forms on the faces. The two materials stay joined at the cell's second interface.", "lab_check": "This sort missed its lab check, of the sign of a guest's effect on adhesion. With the guest in the lowest form that counted on either face, r²SCAN (in some cases r²SCAN+rVV10) had the right sign in 12 of 13 cases where it lowers a measured adhesion, and in 6 of 11 where it raises one (3 of 11 before we found values on oxides' faces unsound, and stopped counting them). With the guest kept on the wire's face those were 9 of 13 and 9 of 11. Most of the measurements are loose, and a bare face can be far more reactive than a real one.", "doubts": ["Some of these results are doubtful; see the notes after them."], "with_the_guest_on_the_face_of_the_wire": {"form": "in place of Cu, 2.0 Å beneath the outermost plane of the face of Cu", "r²SCAN": {"site_without_the_guest": {"neighbours": "12 Cu at a mean 2.52 Å", "Voronoi_volume_A3": 11.3}, "guest_to_neighbours_A": {"Cu": [2.52, 2.52, 2.52, 2.56, 2.56, 2.56, 2.56, 2.56, 2.56, 2.58, 2.58, 2.58]}, "guest_Voronoi_volume_A3": 11.8, "largest_move_of_the_host_A": 0.07, "guest_Bader_charge_e": -0.22, "guest_Hirshfeld_moment_muB": 0.0, "change_in_work_function_eV": 0.0, "segregation_energy_eV": 0.14}, "PBEsol": {"guest_Hirshfeld_moment_muB": 0.0}, "RPBE": {"guest_Hirshfeld_moment_muB": 0.0}, "change_in_work_of_separation_eV_per_guest": {"r²SCAN": 1.15, "PBEsol": 1.07, "RPBE": 1.03}, "at_this_coverage": {"r²SCAN": {"J_m2": 0.28, "percent_of_the_clean_work": 7.6}}, "agreement": "The methods agree on the sign. In r²SCAN, PBEsol and RPBE it raises the work of this parting, which isn't the easiest. They span 0.12 eV, or 10% of the largest."}, "with_the_guest_on_the_face_of_the_other_material": {"form": "added, 1.8 Å beyond the outermost plane of the face of TiN", "r²SCAN": {"guest_to_neighbours_A": {"Ti": [2.39, 2.39, 2.39]}, "largest_move_of_the_host_A": 0.08, "guest_Bader_charge_e": -1.21, "guest_Hirshfeld_moment_muB": 0.15, "change_in_work_function_eV": -0.29, "segregation_energy_eV": -0.76}, "PBEsol": {"guest_Hirshfeld_moment_muB": 0.05}, "RPBE": {"guest_Hirshfeld_moment_muB": 0.1}, "change_in_work_of_separation_eV_per_guest": {"r²SCAN": 0.25, "PBEsol": 0.26, "RPBE": -0.02}, "at_this_coverage": {"r²SCAN": {"J_m2": 0.06, "percent_of_the_clean_work": 1.7}}, "agreement": "In r²SCAN and PBEsol it raises the work of separation of the interface. In RPBE the value is within 0.05 eV of zero. They span 0.28 eV, or 108% of the largest."}, "notes_on_the_results": {"doubts": ["In r²SCAN, PBEsol and RPBE, on the faces, the cell without the guest is magnetic, and the guest can change its moments.", "The clean Cu parts more easily within itself, so this isn't where the joint would break, and its own atoms may also gain by staying on the other face."]}}, "structure": {"about": "The lowest form at the interface, relaxed in r²SCAN, in Å, from the guest outwards. The interface is normal to z.", "cell": [[7.585, 4.379, 0.0], [-7.585, 4.379, 0.0], [0.0, 0.0, 24.258]], "atoms": "Ru 0.00 0.00 0.00; Ti -0.93 0.02 2.11; Cu 2.48 0.02 -0.09; Cu 1.11 -2.31 -0.18; Cu 1.11 2.33 -0.19; Cu -1.48 -2.13 -0.19; Cu -1.48 2.14 -0.18; Cu 1.18 0.77 -2.22; Cu -2.65 0.01 -0.08; Cu -0.12 -1.46 -2.23; Cu -1.36 0.72 -2.23; Ti 1.62 -1.39 2.10; Ti 1.62 1.44 2.10; N 0.77 0.02 3.31; Cu 2.39 -1.44 -2.24; Cu -0.14 2.94 -2.24; Ti -0.88 -2.92 2.11; Ti -0.88 2.96 2.11; Cu -2.67 -1.43 -2.24; N -1.75 -1.46 3.28; N -1.75 1.50 3.28; Cu 3.60 -2.09 -0.17; Cu 3.60 2.11 -0.18; Ti -3.42 -1.42 2.12; Ti -3.42 1.46 2.13; Cu 3.69 0.72 -2.25; N 0.79 -2.89 3.27; Cu 2.43 2.94 -2.27; N 0.79 2.93 3.27; Cu 1.17 -3.68 -2.25; Cu 1.16 -0.71 -4.29; Cu -0.10 1.47 -4.29; Cu -3.88 0.77 -2.24; Cu -1.36 -0.72 -4.29; Ti 4.12 0.02 2.12; Ti -0.07 -1.45 4.50; Ti -0.07 1.49 4.50; N 3.31 -1.44 3.27; N 3.31 1.48 3.27; Cu -5.05 0.01 -0.19; Cu 5.05 0.00 -0.19; Ti 2.48 0.02 4.51; Cu 2.43 1.47 -4.31; Cu -0.09 -2.90 -4.31; Ti -2.60 0.02 4.50; Cu -2.62 1.47 -4.31; N -4.29 0.02 3.27; Cu 4.93 -1.44 -2.26; Cu 3.68 -0.72 -4.31; Cu 2.43 -2.90 -4.30; Cu 1.15 3.66 -4.31; N -0.91 0.02 5.77; Cu -3.90 -0.71 -4.31; Ti 2.46 -2.90 4.49; Ti 2.46 2.94 4.49; N 1.62 -1.44 5.77; N 1.62 1.48 5.77; Ti -5.99 0.02 2.12; Cu -0.10 0.02 -6.36; N -0.91 -2.90 5.77; N -0.91 2.94 5.77; Cu 6.23 0.75 -2.26; N 5.83 0.02 3.26; Cu 4.96 1.48 -4.30; Cu 2.43 0.02 -6.37; Cu 1.17 -2.17 -6.37; Cu 1.17 2.20 -6.37; Cu -1.36 -2.17 -6.37; N -3.44 -1.44 5.77; Ti 4.99 -1.43 4.49; Cu -1.36 2.21 -6.37; Ti 4.99 1.47 4.49; N -3.44 1.48 5.77; Cu -2.62 0.02 -6.37; Ti 0.77 0.02 7.04; N 4.15 0.02 5.77; Ti -1.75 -1.44 7.04; Ti -1.75 1.49 7.04; Cu 7.47 0.01 -0.08; Cu 6.22 -0.71 -4.31; Ti 0.78 -2.89 7.04; Ti 0.78 2.94 7.04; Cu 3.70 -2.18 -6.37; Cu 3.70 2.21 -6.37; Ti 3.30 -1.44 7.04; Ti 3.30 1.49 7.04; Cu 4.96 0.02 -6.37; Cu -5.15 0.02 -6.37; Ti -4.29 0.02 7.04; N -5.97 0.02 5.77; N -0.07 -1.44 8.28; N -0.07 1.48 8.28; Cu 1.17 0.74 -8.43; Cu -0.09 -1.44 -8.43; Cu -1.35 0.75 -8.43; N 2.46 0.02 8.23; N -2.60 0.02 8.23; Ti 7.52 0.02 4.50; Cu 2.45 -1.44 -8.43; Cu -0.08 2.94 -8.43; Cu -2.61 -1.44 -8.43; N 2.46 -2.90 8.28; N 2.46 2.94 8.28; Ti 5.82 0.02 7.04; Cu 3.70 0.75 -8.43; Cu 1.17 -3.63 -8.43; Cu 2.44 2.94 -8.44; Cu -3.88 0.74 -8.43; Ti -0.95 0.02 9.42; Ti 1.63 -1.41 9.42; Ti 1.63 1.45 9.42; N 4.99 -1.44 8.28; N 4.99 1.48 8.28; Cu 7.49 0.02 -6.37; Cu 4.97 -1.44 -8.43; Ti -0.90 -2.92 9.42; Ti -0.90 2.97 9.42; Ti -3.43 -1.41 9.42; Ti -3.43 1.45 9.42; Ti 4.11 0.02 9.42; Cu 6.23 0.74 -8.43; Cu 1.21 -0.73 -10.49; Cu -0.08 1.48 -10.49; Cu -1.34 -0.68 -10.49; Cu 2.42 1.47 -10.49; Cu -0.11 -2.91 -10.49; Cu -2.64 1.47 -10.49; N 7.51 0.02 8.23; Cu 2.45 -2.90 -10.49; Cu 3.72 -0.68 -10.49; Ti -6.00 0.02 9.42; Cu -3.85 -0.73 -10.49; Cu 0.06 0.03 11.70; Cu 4.98 1.48 -10.49; Cu 2.46 0.02 11.63; Cu -2.60 0.02 11.63; Cu -1.40 -2.05 11.70; Cu -1.40 2.09 11.70; Cu 1.13 -2.29 11.70; Cu 1.12 2.33 11.70; Cu 6.26 -0.73 -10.49; Cu -6.39 -0.68 -10.49; Cu 3.65 -2.05 11.70; Cu 3.66 2.09 11.70; Cu -4.99 0.03 11.70; Cu 5.12 0.03 11.70; Cu 7.51 0.02 11.63"}, "run_times": ["relaxations with the learned potential PET-MAD, which propose the guest's sites, 3 runs (108 to 147 atoms): 240 to 313 s each on 16 vCPUs (AMD EPYC).", "r²SCAN relaxation, 7 runs (108 to 147 atoms): 95 to 1,285 s each on 8 vCPUs (AMD EPYC, Intel Xeon).", "r²SCAN relaxation, in which at least one calculation stopped for want of memory: 716 s on 8 vCPUs (Intel Xeon).", "r²SCAN relaxation, 4 runs (109 to 148 atoms): 289 to 1,232 s each on 16 vCPUs (AMD EPYC, Intel Xeon).", "r²SCAN single point, with a search for lower electronic states, in the DFT code, 11 runs (108 to 148 atoms): 36 to 224 s each on one H200.", "r²SCAN single point, with a search for lower electronic states, in the DFT code (108 atoms): 1,008 s on 16 vCPUs (AMD EPYC).", "PBEsol stresses of the perfect crystal, for its lattice, in the DFT code (1 atoms): 4 s on 16 vCPUs (AMD EPYC).", "PBEsol single point, with a search for lower electronic states, in the DFT code, 7 runs (108 to 147 atoms): 22 to 79 s each on one H200.", "RPBE stresses of the perfect crystal, for its lattice, in the DFT code (1 atoms): 5 s on 16 vCPUs (AMD EPYC).", "RPBE single point, with a search for lower electronic states, in the DFT code, 6 runs (108 to 147 atoms): 26 to 88 s each on one H200.", "RPBE single point, with a search for lower electronic states, in the DFT code (108 atoms): 30 s on one H100.", "r²SCAN relaxation, in which at least one calculation stopped for want of memory, 6 runs: 435 to 1,224 s each on 16 vCPUs (AMD EPYC, Intel Xeon).", "r²SCAN relaxation, 6 runs (147 to 148 atoms): 388 to 903 s each on 32 vCPUs (AMD EPYC, Intel Xeon).", "r²SCAN relaxation (147 atoms): 54 s on one H100.", "r²SCAN relaxation, 2 runs (147 atoms): 36 to 43 s each on one H200.", "r²SCAN single point, with a search for lower electronic states, in the DFT code (148 atoms): 1,629 s on 32 vCPUs (AMD EPYC).", "PBEsol single point, with a search for lower electronic states, in the DFT code (148 atoms): 5,080 s on 32 vCPUs (Intel Xeon).", "RPBE single point, with a search for lower electronic states, in the DFT code (148 atoms): 2,380 s on 32 vCPUs (AMD EPYC)."]}